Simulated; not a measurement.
{"material": "amorphous Hf₅₇Ta₃₇Zr₆ oxide", "nominal_atomic_percent": {"Hf": 17.9, "O": 68.6, "Ta": 11.62, "Zr": 1.88}, "how_its_cells_were_made": "The learned potential PET-MAD-S 1.6 cooled 6 melts of about 102 atoms (starting temperature 4400 to 4500 K) at 97 to 99 K/ps, with its pressure corrected to DFT's, to 45% of their starting temperature, and then to 300 K in a few ps. VASP, in r²SCAN+rVV10 without spin, then relaxed each glass's atoms and volume at 0 K. Springs kept the hot anions from pairing. So fast a quench leaves more disorder than a real glass has, and the composition may really crystallise or unmix.", "cell": "Number 1 of 6. One cell's values scatter about the glass's.", "atoms_in_the_cell": {"Hf": 18, "O": 70, "Ta": 12, "Zr": 2}, "structure": {"method": "A learned potential's quench, last relaxed in r²SCAN+rVV10 by our DFT code.", "cubic_cell_side_angstrom": 11.006, "positions_angstrom": {"Hf": [[2.92, 6.69, 6.14], [8.57, 0.49, 3.36], [5.22, 0.47, 8.48], [10.04, 0.92, 6.52], [0.42, 6.32, 2.96], [8.31, 8.06, 1.07], [9.41, 8.67, 4.72], [9.45, 3.7, 4.4], [2.9, 8.27, 3.39], [7.27, 3.28, 7.52], [0.15, 1.76, 0.87], [10.15, 3.7, 8.99], [2.99, 6.26, 0.62], [3.79, 3.19, 10.54], [5.99, 8.32, 4.11], [3.56, 0.13, 3.94], [4.93, 2.75, 2.67], [5.76, 5.75, 2.29]], "O": [[4.23, 9.69, 8.34], [4.04, 6.83, 8.11], [7.84, 9.58, 10.88], [3.32, 3.28, 8.27], [9.22, 5.58, 7.25], [10.56, 3.26, 10.78], [3.89, 1.0, 2.03], [5.59, 3.66, 9.34], [9.96, 6.91, 1.73], [1.11, 0.43, 6.73], [4.34, 7.36, 10.58], [9.83, 10.57, 4.94], [10.23, 0.34, 2.16], [6.8, 1.04, 9.67], [6.74, 7.63, 2.25], [3.31, 3.63, 3.48], [2.16, 10.22, 2.53], [3.37, 0.9, 7.62], [2.14, 2.16, 0.18], [3.94, 5.0, 6.37], [4.11, 1.03, 10.18], [4.58, 9.49, 3.22], [8.95, 6.85, 10.57], [5.51, 2.65, 0.65], [10.31, 8.1, 6.37], [1.76, 7.4, 10.18], [1.83, 3.76, 5.95], [7.31, 0.41, 1.8], [5.86, 1.93, 7.07], [9.18, 5.84, 4.37], [7.02, 10.18, 4.34], [10.52, 8.87, 0.3], [2.01, 6.61, 4.31], [2.35, 8.36, 7.32], [0.97, 5.57, 0.98], [9.81, 0.52, 10.51], [1.06, 2.11, 2.61], [4.27, 7.77, 5.07], [1.15, 6.03, 6.97], [8.23, 2.44, 0.5], [0.29, 4.43, 3.66], [1.02, 10.91, 0.31], [6.34, 5.16, 7.37], [0.6, 2.54, 8.19], [3.41, 9.61, 10.92], [0.13, 8.27, 3.73], [8.09, 1.24, 5.42], [8.11, 3.99, 9.3], [10.72, 2.41, 5.28], [4.11, 4.56, 1.21], [1.64, 10.05, 8.91], [6.96, 5.29, 0.69], [9.99, 10.6, 8.09], [4.45, 10.65, 5.8], [7.85, 3.87, 5.67], [5.3, 1.42, 4.17], [1.67, 7.73, 1.83], [10.63, 8.12, 9.05], [2.5, 1.53, 5.02], [2.36, 9.69, 5.0], [9.08, 2.36, 7.66], [4.06, 6.88, 2.33], [10.9, 5.57, 9.34], [9.01, 9.23, 2.69], [8.9, 2.45, 3.08], [6.16, 6.21, 4.27], [6.33, 3.99, 3.0], [3.32, 5.05, 9.88], [7.61, 7.97, 5.45], [6.6, 10.52, 7.26]], "Ta": [[4.49, 4.98, 8.14], [7.0, 3.64, 10.87], [2.65, 10.2, 6.84], [10.63, 6.76, 7.61], [10.91, 10.0, 9.56], [2.95, 0.26, 0.53], [1.67, 3.06, 4.11], [7.94, 0.46, 0.03], [6.35, 0.43, 5.67], [10.81, 6.83, 10.85], [2.09, 2.32, 7.09], [3.27, 8.32, 9.37]], "Zr": [[0.21, 9.57, 2.1], [7.58, 5.93, 5.69]]}}, "density": {"method": "The volume that VASP's r²SCAN+rVV10 gave after the learned potential's quench.", "known_error": "It was 4% from the measured density (root mean square) in 45 oxide glasses and dense films.", "g_per_cm3": 8.33}, "thermal_conductivity": {"method": "Calculated by the harmonic theory of Allen and Feldman, in r²SCAN+rVV10 without spin, by our plane-wave PAW DFT code. That relaxed the cell's atoms again at its volume, to 0.003 eV/Å, and found its force constants by perturbation theory, at 500 eV and Γ. They were interpolated to 4×4×4 wavevectors, with the long-ranged forces of the Born charges. A mode's diffusivity sums its couplings to the others by the heat flux, and we gave that sum's delta function a Gaussian's standard deviation of 1.1 meV, which is four spacings of the lower half of the modes. The modes have Bose–Einstein statistics, and the structure is frozen at every temperature. Anharmonicity, the long free paths of sound waves, any electrons' heat and a film's interfaces are left out.", "known_error": "It usually reads low, and it failed its check on films. For about 55 bulk oxide glasses at room temperature, it gave a median 0.8 of the measured value, and 0.65 to 1.1 for eight in ten. About a quarter of those were measured as diffusivities, which we multiplied by our own heat capacities. For 19 oxide and nitride films the median was 0.8 too, but that range was 0.5 to 1.6, and it predicted the changes between one laboratory's films no better than assuming none. In–Zn and In–Ga–Zn oxides read 0.45 to 0.75, and no oxide of Hf or Zr could be checked. Other temperatures are nearly unchecked, and the cold values can be much lower still, as Si₃N₄'s was at 100 K.", "cautions": ["Some of these results are doubtful; see the notes after them."], "at_300_k_w_per_m_k": 0.766, "along_x_y_and_z_at_300_k_w_per_m_k": [0.704, 0.794, 0.799], "by_temperature_w_per_m_k": {"100 K": 0.384, "150 K": 0.523, "200 K": 0.629, "250 K": 0.708, "300 K": 0.766, "400 K": 0.839, "500 K": 0.881, "600 K": 0.906}, "notes_on_the_results": {"cautions": ["In this cell, some interpolated modes away from Γ are imaginary, and are left out."]}}, "dielectric_response": {"method": "Perturbation theory in r²SCAN+rVV10 by our DFT code, on a shifted 2×2×2 mesh, with the ions' part from the harmonic modes at Γ. One soft mode can dominate that part in a cell.", "known_error": "These weren't themselves checked against measurements. In 356 oxide cells both constants were a median 2% above those of a method in VASP, whose static constant erred by about 25% against measured oxides. That one was 1.6 to 1.8 times too high for five of nine films with much La or Zr, and only 0.4 to 0.6 of the four highest measured constants, those of Nb₂O₅, SrTa₂O₆, LaLuO₃ and a bismuth borate.", "electronic_dielectric_constant": 4.29, "static_dielectric_constant": 22.0, "mean_born_charges_e": {"Hf": 5.08, "O": -2.44, "Ta": 5.75, "Zr": 5.11}}, "run_times": ["r²SCAN+rVV10 relaxation, perturbation theory with a field and Allen–Feldman sums in our DFT code (102 atoms): 800 s on 16 vCPUs (AMD EPYC)."]}